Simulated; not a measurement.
{"formula": "Cs4Cu3F10", "space_group": "C2", "property": "phonon spectrum", "method": {"name": "harmonic phonons by finite displacements in r²SCAN", "program": "The DFT code for the forces and phonopy 4.13 for the interpolation, with our own scripts for the force constants and sums", "known_error": "In our tests of r²SCAN on magnetic insulators, mostly with a U, the highest optical frequency at Γ, without any longitudinal shift, was typically 1% from the measured one and at worst 35% (17 crystals), and the entropy, which lacks the spins' part, up to 22% too low (4)."}, "notes": ["The force constants are from frozen waves at 6 distinct wavevectors, on a superlattice that is at least 12 Å across.", "The LO–TO splitting is from Born charges and ε∞ found by perturbation theory with PBEsol+U, on the crystal as relaxed in PBEsol+U, with a U of 7 eV on Cu, so the longitudinal modes and the highest frequency are less sure than the rest.", "The optical frequencies at Γ are without the shift of the longitudinal modes.", "The sums over the modes are given whether or not the crystal survives to each temperature, and leave out anharmonicity, thermal expansion and the spins' part.", "An instability between the calculated wavevectors could be missed, as could a weak one to a uniform strain.", "The Debye temperature is that of a Debye spectrum with the same mean frequency, and can lie far from the usual one, which rests on the sound waves.", "The dispersion's lines are in the reciprocal axes of the conventional cell, and run from Γ up to the wave that doubles the primitive cell. A point with * is interpolated, which is least sure for the lowest branches, and can make a real mode imaginary. At ζ = 0 the longitudinal modes have their shift for that direction.", "Wavevectors q are in the reciprocal axes of the conventional cell.", "The remaining notes are on the crystal's structure and ground state.", "r²SCAN can choose the wrong magnetic order, or give one to a crystal that really has none."], "caution": "The crystal's structure or ground state is in some doubt; see the notes after the results.", "values": {"has_imaginary_modes": false, "highest_frequency_cm-1": 515, "optical_frequencies_at_gamma_cm-1": [47, 49, 54, 57, 64, 65, 68, 70, 77, 79, 92, 92, 97, 99, 104, 116, 120, 126, 129, 136, 142, 153, 155, 159, 163, 170, 188, 202, 218, 219, 228, 237, 239, 249, 254, 261, 269, 283, 313, 371, 400, 410, 424, 453, 460, 461, 476, 480], "highest_longitudinal_frequency_at_gamma_cm-1": 515, "frequencies_at_zone_boundary_cm-1": {"q = (1, 0, 1/2)": [29, 31, 40, 50, 52, 57, 60, 61, 62, 68, 70, 78, 81, 93, 95, 98, 98, 100, 116, 118, 127, 128, 135, 144, 153, 157, 160, 165, 172, 188, 202, 218, 220, 228, 236, 239, 253, 253, 262, 267, 288, 312, 372, 402, 412, 424, 453, 463, 478, 482, 499], "q = (0, 0, 1/2)": [35, 38, 38, 42, 47, 49, 57, 58, 64, 71, 72, 79, 87, 89, 90, 98, 102, 104, 117, 119, 128, 128, 134, 142, 147, 155, 162, 164, 164, 187, 206, 216, 229, 238, 241, 246, 252, 264, 272, 285, 285, 316, 382, 402, 416, 421, 458, 459, 461, 478, 480], "q = (1, 0, 0)": [37, 40, 41, 45, 51, 57, 57, 62, 62, 63, 70, 83, 84, 84, 88, 99, 101, 103, 116, 118, 126, 132, 137, 146, 147, 155, 162, 163, 168, 186, 204, 213, 229, 237, 239, 239, 246, 255, 258, 270, 295, 313, 374, 401, 417, 421, 458, 465, 476, 479, 498], "q = (1/2, 1/2, 1/2)": [40, 42, 47, 51, 54, 55, 58, 61, 63, 66, 73, 79, 81, 86, 93, 99, 102, 104, 121, 123, 130, 132, 137, 142, 150, 156, 160, 164, 172, 189, 208, 221, 230, 235, 241, 246, 252, 262, 264, 270, 283, 324, 375, 382, 426, 442, 443, 458, 468, 478, 484], "q = (1/2, 1/2, 0)": [40, 44, 44, 46, 52, 55, 60, 62, 64, 67, 70, 78, 82, 88, 92, 96, 103, 108, 120, 123, 128, 134, 136, 143, 151, 155, 162, 165, 170, 190, 209, 220, 231, 235, 240, 243, 248, 261, 268, 269, 285, 323, 378, 382, 427, 442, 443, 458, 470, 478, 485]}, "dispersion_cm-1": {"(ζ, 0, 0)": {"ζ = 0": [0, 0, 0, 49, 49, 56, 57, 65, 65, 69, 70, 77, 79, 92, 97, 99, 104, 105, 116, 120, 126, 129, 136, 143, 153, 155, 159, 163, 179, 191, 202, 218, 224, 228, 239, 245, 252, 254, 262, 274, 283, 313, 378, 400, 410, 424, 454, 461, 474, 476, 510], "ζ = 1/2*": [21, 23, 41, 47, 49, 56, 57, 62, 64, 65, 73, 75, 81, 90, 94, 97, 101, 103, 115, 125, 128, 129, 134, 145, 149, 153, 161, 166, 173, 188, 205, 213, 228, 231, 238, 245, 248, 257, 259, 271, 290, 313, 375, 401, 414, 423, 455, 462, 475, 478, 505], "ζ = 1": [37, 40, 41, 45, 51, 57, 57, 62, 62, 63, 70, 83, 84, 84, 88, 99, 101, 103, 116, 118, 126, 132, 137, 146, 147, 155, 162, 163, 168, 186, 204, 213, 229, 237, 239, 239, 246, 255, 258, 270, 295, 313, 374, 401, 417, 421, 458, 465, 476, 479, 498]}, "(0, ζ, 0)": {"ζ = 0": [0, 0, 0, 47, 49, 54, 57, 65, 66, 68, 71, 77, 79, 92, 96, 97, 103, 113, 116, 121, 126, 130, 139, 142, 153, 156, 159, 166, 170, 188, 209, 219, 228, 232, 237, 245, 249, 261, 265, 269, 283, 313, 371, 404, 418, 435, 453, 460, 472, 480, 484], "ζ = 1/2*": [39, 43, 44, 45, 54, 56, 61, 61, 66, 66, 69, 78, 79, 88, 94, 96, 106, 112, 112, 123, 129, 134, 140, 141, 148, 158, 158, 167, 170, 189, 209, 220, 233, 233, 240, 244, 247, 261, 267, 269, 285, 324, 378, 380, 428, 441, 444, 459, 471, 476, 484], "ζ = 1": [37, 40, 41, 45, 51, 57, 57, 62, 62, 63, 70, 83, 84, 84, 88, 99, 101, 103, 116, 118, 126, 132, 137, 146, 147, 155, 162, 163, 168, 186, 204, 213, 229, 237, 239, 239, 246, 255, 258, 270, 295, 313, 374, 401, 417, 421, 458, 465, 476, 479, 498]}, "(0, 0, ζ)": {"ζ = 0": [0, 0, 0, 49, 49, 56, 57, 65, 65, 70, 70, 77, 84, 92, 92, 99, 102, 104, 116, 120, 126, 129, 136, 143, 153, 155, 159, 163, 184, 196, 202, 218, 226, 228, 239, 246, 254, 259, 265, 283, 294, 314, 382, 400, 410, 424, 460, 461, 466, 476, 481], "ζ = 1/4*": [19, 21, 34, 48, 49, 52, 55, 60, 65, 70, 71, 77, 87, 90, 91, 101, 101, 103, 115, 124, 126, 129, 132, 145, 146, 155, 161, 164, 176, 188, 204, 218, 229, 233, 241, 245, 254, 264, 265, 284, 291, 315, 382, 401, 413, 423, 459, 461, 462, 477, 480], "ζ = 1/2": [35, 38, 38, 42, 47, 49, 57, 58, 64, 71, 72, 79, 87, 89, 90, 98, 102, 104, 117, 119, 128, 128, 134, 142, 147, 155, 162, 164, 164, 187, 206, 216, 229, 238, 241, 246, 252, 264, 272, 285, 285, 316, 382, 402, 416, 421, 458, 459, 461, 478, 480]}}, "density_of_states": {"bin_width_cm-1": 40, "percent_of_modes": [3, 21, 14, 14, 7, 9, 10, 3, 1, 4, 4, 8, 2]}, "mean_frequency_cm-1": 196, "mean_frequency_by_element_cm-1": {"Cs": 64, "Cu": 209, "F": 245}, "debye_temperature_of_the_mean_frequency_K": 376, "widest_gap_cm-1": 47, "branch_groups": [{"branches": 41, "range_cm-1": [0, 295], "kinetic_energy_percent": {"F": 54, "Cs": 29, "Cu": 17}}, {"branches": 1, "range_cm-1": [312, 324], "kinetic_energy_percent": {"F": 97}}, {"branches": 2, "range_cm-1": [371, 404], "kinetic_energy_percent": {"F": 84, "Cu": 16}}, {"branches": 7, "range_cm-1": [410, 515], "kinetic_energy_percent": {"F": 77, "Cu": 23}}], "zero_point_energy_meV_per_atom": 36.4, "vibrational_free_energy_meV_per_atom": {"50 K": 35, "100 K": 31, "200 K": 10, "298 K": -20, "600 K": -156, "1000 K": -394}, "vibrational_entropy_J_per_K_mol_atoms": {"50 K": 5.3, "100 K": 13.2, "200 K": 25.5, "298 K": 34.1, "600 K": 50.6, "1000 K": 63.2}, "isochoric_heat_capacity_J_per_K_mol_atoms": {"50 K": 8.3, "100 K": 14.7, "200 K": 20.5, "298 K": 22.6, "600 K": 24.3, "1000 K": 24.7}, "isochoric_specific_heat_at_298_K_J_per_g_K": 0.421, "mean_on_site_force_constant_N_per_m": {"Cs": 37, "Cu": 237, "F": 85}, "rms_displacement_along_one_axis_at_298_K_Å": {"Cs": 0.141, "Cu": 0.113, "F": 0.143}, "rms_displacement_along_one_axis_at_0_K_Å": {"Cs": 0.047, "Cu": 0.046, "F": 0.071}, "rms_displacement_by_axis_at_298_K_Å": {"Cs": {"a": 0.133, "b": 0.137, "c": 0.145}, "Cu": {"a": 0.112, "b": 0.114, "c": 0.119}, "F": {"a": 0.134, "b": 0.144, "c": 0.151}}}, "structure": {"cell": {"a": 14.046, "b": 6.253, "c": 7.945, "beta": 116.68}, "sites": [["Cs", "4c", 0.0363, 0, 0.2893], ["Cs", "4c", 0.1874, 0.5049, 0.7834], ["Cu", "2a", 0, 0.4775, 0], ["Cu", "4c", 0.1956, 0.5057, 0.312], ["F", "4c", 0.0637, 0.4999, 0.3282], ["F", "4c", 0.1059, 0.2668, 0.047], ["F", "4c", 0.1129, 0.6893, 0.0776], ["F", "4c", 0.1815, 0.0107, 0.7247], ["F", "4c", 0.2491, 0.7821, 0.5043]], "relaxed_in": "r²SCAN", "starting_structure": "a measured one from the Crystallography Open Database"}, "ground_state": {"method": "r²SCAN", "program": "dft", "energy_above_hull_meV_per_atom": 3, "magnetic_order": "ferromagnetic", "kind_of_order_is_decided_in_this_method": false}, "notes_on_the_results": {"notes": ["The zone's boundary is listed only where a wave doubles the cell. The softest mode there has 54% of its kinetic energy on Cs, 24% on Cu and 22% on F.", "The forces are those of its calculated ferromagnetic order at 0 K.", "The remaining notes are on the crystal's structure and ground state.", "The crystal's relaxation began in space group P-1 with 17 atoms in the primitive cell, and didn't keep that symmetry.", "The magnetic order is undecided, since an order that lay near or below parallel spins in rougher runs has no final run on this structure.", "Without a U, the gap in r²SCAN of a compound with moments on an open d shell can be several times too narrow."]}, "run_times": {"this_property": ["r²SCAN single point, 233 runs (spin-polarised): from 20 s (17 atoms, 96 k-points) to 2.1 min (34 atoms, 48 k-points) on 16 vCPUs, summing to 3.5 h.", "PBEsol+U single point, 4 runs (17 atoms, spin-polarised): from 22 s (3×3×3 k-mesh, light settings) to 29 s (36 k-points) on 4 vCPUs (AMD EPYC), summing to 1.7 min.", "PBEsol+U search for the lowest filling of the orbitals, 2 runs (17 atoms, 8 k-points, spin-polarised, light settings): 13 to 20 s each on 4 vCPUs (AMD EPYC).", "PBEsol+U relaxation, 2 runs (17 atoms, spin-polarised): 31 s (36 k-points, 8 steps) and 43 s (144 k-points, 2 steps) on 16 vCPUs (AMD EPYC).", "PBEsol+U single point with band energies, 2 runs (17 atoms, 144 k-points, spin-polarised): 39 s (bands at 14 k-points) and 51 s (bands at 100 k-points) on 16 vCPUs (AMD EPYC).", "PBEsol+U DFPT permittivity and Born charges with their ground state (17 atoms, 36 k-points, spin-polarised): 3.5 min on 16 vCPUs (AMD EPYC).", "phonopy, phonon spectrum and thermal properties from given force constants (17 atoms): 6 s on 4 vCPUs (AMD EPYC).", "phonopy, phonon density of states from given force constants (17 atoms): 4 s on 4 vCPUs (AMD EPYC).", "phonopy, phonon dispersion from given force constants (17 atoms): 1 s on 4 vCPUs (AMD EPYC).", "Together these used 58 vCPU-hours."]}}